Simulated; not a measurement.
{"formula": "K3La2CeO6", "space_group": "C2/m", "property": "effective masses", "method": {"name": "r²SCAN+U without spin–orbit coupling or phonons, as the bare bands' conductivity masses, averaged over each edge's carriers at 300 K", "program": "The DFT code and BoltzTraP2 26.3.1"}, "notes": ["A carrier's mass is the harmonic mean over directions.", "The distance to the next band is the least at one k-point, among the states within 0.1 eV of the edge.", "A density-of-states mass is that of one band with both spins which would hold as many carriers.", "The moments are held in their order, which a real crystal may have lost at 300 K. Another order, even of nearly the same energy, can halve or double a heavy mass.", "Values are capped at 50 mₑ. A heavier mass is only rough, and the interpolation's noise can make it far too light.", "These masses can depend strongly on the U, and with the same U two codes differed by a quarter in one of our tests. Real carriers in such a crystal may hop as small polarons, which are left out.", "Coordinates of k are in the reciprocal axes of the conventional cell.", "The remaining notes are on the crystal's structure and ground state.", "In our tests on UO₂, CeO₂ and CeF₃, the gap in r²SCAN+U was about 1 to 3 eV too narrow (against the measured gaps in Chen and Kaltsoyannis, J. Phys. Chem. C 126, 11426, 2022; Lukens et al., Chemical Science, 2023; and Itoh et al., Journal of Luminescence, 2009).", "r²SCAN+U can choose the wrong magnetic order, or give one to a crystal that really has none."], "caution": "Some of these results are doubtful; see the notes after them.", "structure": {"cell": {"a": 6.404, "b": 11.092, "c": 6.572, "beta": 108.95}, "sites": [["K", "2a", 0, 0, 0], ["K", "4g", 0, 0.3346, 0], ["La", "4h", 0, 0.1667, 0.5], ["Ce", "2d", 0, 0.5, 0.5], ["O", "4i", 0.2344, 0, 0.6927], ["O", "8j", 0.2292, 0.3351, 0.693]], "relaxed_in": "r²SCAN+U (U = 1 eV on Ce)", "starting_structure": "a calculated one from the Alexandria database"}, "values": {"electron_mass_mₑ": 0.86, "electron_masses_by_direction_mₑ": {"normal to the ab plane": 0.7, "along a": 0.97, "along b": 0.97}, "electron_density_of_states_mass_mₑ": 1.2, "effective_density_of_conduction_states_at_300_K_per_cm3": 3.4e+19, "conduction_bottom_at": "zone-boundary point k = (0, 1, 0)", "distance_to_the_next_conduction_band_of_its_spin_eV": 0.42, "distance_to_the_conduction_bottom_of_the_other_spin_eV": 0.06, "hole_mass_mₑ": "over 50", "hole_masses_by_direction_mₑ": {"at 8° from c": "over 50", "at 8° from the normal to the bc plane": "over 50", "along b": "over 50"}, "hole_density_of_states_mass_mₑ": 19, "effective_density_of_valence_states_at_300_K_per_cm3": 2.1e+21, "valence_top_at": "Γ", "distance_to_the_next_valence_band_of_its_spin_eV": 2.92, "distance_to_the_valence_top_of_the_other_spin_eV": 2.95}, "ground_state": {"method": "r²SCAN+U", "program": "dft", "energy_above_hull_meV_per_atom": 0, "magnetic_order": "ferromagnetic", "kind_of_order_is_decided_in_this_method": false}, "notes_on_the_results": {"notes": ["Holes, whose edge lies at Γ: 110 mₑ at 8° from c, 330 at 8° from the normal to the bc plane and 800 along b, with a harmonic mean of 230. Their density-of-states mass, that of one band with both spins which would hold as many carriers as all their valleys do, is 19.2 mₑ. At the edge's own wavevector, the next band of its spin lies 2.95 eV lower. Among the states within 0.1 eV of the edge, that vertical distance falls to about 2.92 eV. The other spin's edge lies about 2.95 eV lower.", "The gap of these bands, 1.29 eV, is well under HSE06's, 2.73, so their edges may be other states than the real ones, or have other shapes.", "The conduction band may be cerium's 4f, which r²SCAN misplaces.", "The remaining notes are on the crystal's structure and ground state.", "The magnetic order is undecided, since the lowest states are too close to rank with confidence."], "on_the_method": {"known_error": "We have no test on magnets or on bands as narrow as its holes', whose masses depend strongly on the functional and the U, and whose real carriers often hop as small polarons."}}, "run_times": {"this_property": ["r²SCAN+U single point with band energies, 5 runs (12 atoms, 192 k-points, spin-polarised): from 53 s (bands at 88 k-points) to 96 s (bands at 320 k-points) on 16 vCPUs (Intel Xeon), summing to 5.9 min.", "BoltzTraP2, band interpolation and Boltzmann transport (12 atoms, 5 bands, 601 irreducible k-points): 8 s on 4 vCPUs (Intel Xeon).", "Together these used 95 vCPU-minutes."]}}